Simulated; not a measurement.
{"formula": "V2Se3", "space_group": "C2/m", "property": "surface energy and band edges", "of": {"face": "(2 0 -1)", "termination": "Se, with Se at 0.64 Å and Se at 0.90 Å beneath it as cut"}, "method": {"name": "r²SCAN+rVV10 on a slab", "program": "dft", "known_error": "Magnets with a gap are untested, and on ten faces of other crystals ionisation energies were on average 0.8 eV too low in r²SCAN and 0.4 eV off in HSE06, and up to 1.7 and 1.1 too low."}, "notes": ["The slab was started in the crystal's magnetic order, and no other was tried at the face.", "Layers, chains or molecules can stay where the learned potential left them, with forces under the limit, so the outer atoms' moves are unsure.", "The moments are sizes, for each element's outermost atoms, however deep those lie. Each is within a sphere whose radius is about 0.4 of its atom's shortest bond, so a change in that bond at the face changes the value by that alone.", "The cut breaks no bond between nearest neighbours.", "The slab's atoms weren't shaken in DFT, so any distortion that orders the orbitals at the face may have been missed. In our tests with a U on six faces whose ions have a choice of orbitals, shaking lowered two surface energies, by 12 and 23%.", "The slab is bare and stoichiometric. A learned potential (PET-OMat) chose its cut and starting positions, from which r²SCAN+rVV10 relaxed it, with its middle held. A reconstruction may have been missed.", "The remaining notes are on the crystal's structure and ground state.", "Without a U, the gap in r²SCAN+rVV10 of a compound with moments on an open d shell can be several times too narrow.", "r²SCAN+rVV10 can choose the wrong magnetic order, or give one to a crystal that really has none."], "caution": "The crystal's structure or ground state is in some doubt; see the notes after the results.", "values": {"surface_energy_J_per_m2": 0.18, "cleavage_energy_meV_per_A2": 22.4, "ionisation_energy_eV": 5.52, "electron_affinity_eV": 5.15, "gap_at_face_eV": 0.37, "tensile_surface_stress_averaged_over_directions_N_per_m": 0.0, "outer_atoms_move_out_from_slab_middle_A": {"Se": 0.01}, "moment_within_spheres_of_topmost_atoms_μB": {"V": 0.81}, "their_moment_within_spheres_in_the_crystal_μB": {"V": 0.79}}, "structure": {"cell": {"a": 13.128, "b": 3.243, "c": 11.438, "beta": 123.93}, "sites": [["V", "4i", 0.0824, 0, 0.1363], ["V", "4i", 0.2584, 0, 0.6038], ["Se", "4i", 0.0831, 0, 0.356], ["Se", "4i", 0.3103, 0, 0.2938], ["Se", "4i", 0.398, 0, 0.0257]], "relaxed_in": "r²SCAN+rVV10", "starting_structure": "a calculated one, made by putting other elements into a structure from the Materials Project or the Crystallography Open Database and relaxing it with the learned potential PET-OMat", "slab": {"atoms": 60, "thickness_A": 19.7, "surface_cell": {"a": 6.49, "b": 9.63, "gamma": 99.7}}}, "ground_state": {"method": "r²SCAN+rVV10", "program": "dft", "energy_above_hull_meV_per_atom": 158, "magnetic_order": "antiferromagnetic"}, "notes_on_the_results": {"notes": ["A calculation of the band edges in HSE06 failed.", "The remaining notes are on the crystal's structure and ground state.", "Another structure of this formula, one built by analogy in space group P-1, lies 151 meV per atom below the crystal.", "In its magnetic order, a distortion strains the crystal by up to 0.3% and shifts atoms by up to 0.04 Å, which is averaged out in the structure that is given."]}, "run_times": {"this_property": ["The learned potential PET-OMat, first guess at the structure, which DFT may not use (20 atoms): 12 s on 4 vCPUs (AMD EPYC).", "The learned potential PET-OMat, screening and relaxations of candidate slabs, 2 runs: 3.4 min (at most 135 atoms, 1 face) and 6.7 min (at most 96 atoms, 12 faces) on 16 vCPUs (AMD EPYC).", "r²SCAN+rVV10 relaxation in a fixed cell (40 atoms, 12 k-points, spin-polarised, cell with vacuum, 5 steps): 5 s on one H100 GPU.", "r²SCAN+rVV10 relaxation in a fixed cell (60 atoms, 12 k-points, spin-polarised, cell with vacuum, 2 steps): 1.8 min on 16 vCPUs (AMD EPYC).", "r²SCAN+rVV10 single point, 3 runs (spin-polarised, cell with vacuum): from 13 s (40 atoms, 6 k-points) to 68 s (60 atoms, 15 k-points) on 16 vCPUs (AMD EPYC), summing to 2.1 min.", "r²SCAN+rVV10 single point (20 atoms, 90 k-points, spin-polarised): 63 s on 4 vCPUs (Intel Xeon 6975P-C).", "r²SCAN+rVV10 single point with band energies, 3 runs (spin-polarised): from 9 s (20 atoms, 18 k-points, bands at 1 k-point) to 3.3 min (60 atoms, 15 k-points, bands at 17 k-points, cell with vacuum) on 16 vCPUs (AMD EPYC), summing to 3.8 min.", "HSE06 single point with band energies (20 atoms, 18 k-points, bands at 5 k-points, spin-polarised): 1.9 min on 16 vCPUs (AMD EPYC).", "PBEsol+U single point, 6 runs (20 atoms, 8 k-points, spin-polarised): 11 to 19 s each on 4 vCPUs, summing to 79 s.", "PBEsol+U search for the lowest filling of the orbitals (20 atoms, 8 k-points, spin-polarised, light settings): 4.8 min on 4 vCPUs (Intel Xeon Platinum 8259CL).", "HSE06 single point (20 atoms, 18 k-points, spin-polarised): 9.6 min on 16 vCPUs (AMD EPYC).", "HSE06 single point, unfinished (40 atoms, 6 k-points, spin-polarised, cell with vacuum): 15 h on 16 vCPUs (AMD EPYC).", "Together these used 248 vCPU-hours and 5 s of an H100."]}}